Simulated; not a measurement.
{"formula": "LaMg5P4", "space_group": "P-3m1", "property": "plasma frequency and Fermi velocity", "method": {"name": "r²SCAN", "program": "The DFT code and BoltzTraP2 26.3.1", "known_error": "In our tests on 28 metals, its plasma frequencies missed the measured ones by 13% in the median and were mostly too high, most of all in the magnets Fe and FeSn, at 1.7 and 2.6 times the measured."}, "notes": ["BoltzTraP2 interpolated the bands from 328 irreducible k-points. The sums over the Fermi surface are at 300 K, without spin–orbit coupling. The plasma frequency is Drude's, unscreened. All electrons are taken to have one mean free path λ, which isn't calculated. Correlations that make electrons heavier are left out."], "values": {"plasma_frequency_eV": 2.6, "rms_fermi_velocity_1e5_m_per_s": 6.08, "resistivity_times_mean_free_path_1e-16_ohm_m2": 44.3, "lowest_plasma_frequency_eV": 0.25, "highest_plasma_frequency_eV": 3.18, "resistivity_times_mean_free_path_along_best_axis_1e-16_ohm_m2": 29.6, "resistivity_times_mean_free_path_along_worst_axis_1e-16_ohm_m2": null}, "structure": {"cell": {"a": 4.202, "c": 13.661}, "sites": [["La", "1a", 0, 0, 0], ["Mg", "1b", 0, 0, 0.5], ["Mg", "2d", "1/3", "2/3", 0.1939], ["Mg", "2d", "1/3", "2/3", 0.6674], ["P", "2d", "1/3", "2/3", 0.3879], ["P", "2d", "1/3", "2/3", 0.8619]], "relaxed_in": "r²SCAN", "starting_structure": "a calculated one, made by putting other elements into a structure from the Materials Project or the Crystallography Open Database and relaxing it with the learned potential PET-OMat"}, "ground_state": {"method": "r²SCAN", "program": "dft", "energy_above_hull_meV_per_atom": 20, "magnetic_order": "none"}, "notes_on_the_results": {"notes": ["The plasma frequency is 3.18 eV in the ab plane and 0.25 along c, with a root mean square of 2.60. On their own k-mesh, these sums have 0.15 states per eV and atom at the Fermi level.", "The resistivity times λ is 29.6 × 10⁻¹⁶ Ω m² in the ab plane and 4500 along c, with a harmonic mean of 44.3. A product of over 999 isn't given as a value, since it is only rough, and the k-mesh's noise can make it far too low."]}, "run_times": {"this_property": ["r²SCAN single point with band energies (10 atoms, 225 k-points, bands at 54 k-points): 14 s on 4 vCPUs (AMD EPYC).", "r²SCAN single point with band energies, 4 runs (10 atoms, 225 k-points): from 7 s (bands at 122 k-points) to 14 s (bands at 320 k-points) on 16 vCPUs (AMD EPYC), summing to 42 s.", "BoltzTraP2, band interpolation and Boltzmann transport, 3 runs (10 atoms, 2 bands): from 3 s (54 irreducible k-points) to 3 s (328 irreducible k-points) on 4 vCPUs (AMD EPYC), summing to 9 s.", "Together these used 13 vCPU-minutes."]}}